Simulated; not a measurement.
{"formula": "PdGeSe3", "space_group": "C2/m", "property": "dielectric response", "method": {"name": "r²SCAN perturbation theory for the field, and r²SCAN+rVV10 finite displacements for the vibrations, at 0 K", "program": "dft", "known_error": "In our tests against measurements, in r²SCAN, electronic permittivities over 5, in transition metals' compounds, were typically 16% too high (12 crystals), and static ones under 20 in those compounds were 13% off (10, mostly measured at room temperature)."}, "notes": ["In our tests on crystals that have gaps under 1.5 eV and no Pb or Bi, the electronic permittivity was up to 40% off.", "The indices and the reflectance, at normal incidence, hold well below the gap and above the vibrations, and the polarisability is by Clausius and Mossotti's relation. A single permittivity is a mean over directions, and the single index and the reflectance follow from the mean electronic permittivity. The principal indices are listed lowest first, and the birefringence is their spread.", "Tensors have x along a and y in the plane of a and b, and a Born tensor is that of the atom at its site's listed position, with a row for each direction of the field. An element's sites are numbered in the structure's order.", "The listed frequencies are harmonic, at Γ and transverse, with each degenerate set given once. Stability away from Γ wasn't calculated."], "caution": "Some of these results are doubtful; see the notes after them.", "structure": {"cell": {"a": 14.754, "b": 3.635, "c": 9.47, "beta": 105.66}, "sites": [["Pd", "4i", 0.1146, 0, 0.4709], ["Ge", "4i", 0.4139, 0, 0.1922], ["Se", "4i", 0.1306, 0, 0.9727], ["Se", "4i", 0.3179, 0, 0.3577], ["Se", "4i", 0.42, 0, 0.7094]], "relaxed_in": "r²SCAN+rVV10", "starting_structure": "a calculated one from the Open Quantum Materials Database"}, "values": {"static_permittivity": 10.1, "electronic_permittivity": 9.13, "ionic_permittivity": 0.97, "refractive_index": 3.02, "principal_refractive_indices": [2.682, 2.947, 3.394], "birefringence": 0.711, "reflectance_below_the_gap": 0.253, "electronic_polarisability_Å3_per_formula_unit": 21.3, "static_permittivity_tensor": [[7.7, 0, -0.05], [0, 13.2, 0], [-0.05, 0, 9.39]], "electronic_permittivity_tensor": [[7.19, 0, 0.03], [0, 11.5, 0], [0.03, 0, 8.69]], "born_charges_e": [{"site": "Pd", "mean": 0.63, "tensor": [[-0.2, 0, 0.05], [0, 1.9, 0], [0.19, 0, 0.19]]}, {"site": "Ge", "mean": 2.39, "tensor": [[1.82, 0, -0.02], [0, 2.81, 0], [0, 0, 2.53]]}, {"site": "Se1", "mean": -1.5, "tensor": [[-0.49, 0, -0.1], [0, -2.67, 0], [-0.16, 0, -1.35]]}, {"site": "Se2", "mean": -0.74, "tensor": [[-0.25, 0, 0.19], [0, -1.14, 0], [0.3, 0, -0.84]]}, {"site": "Se3", "mean": -0.77, "tensor": [[-0.89, 0, -0.12], [0, -0.9, 0], [-0.33, 0, -0.53]]}], "infrared_active_frequencies_cm-1": [70, 72, 99, 109, 172, 183, 197, 237, 247, 253, 296, 302], "permittivity_that_each_adds": [0.02, 0.0, 0.04, 0.07, 0.0, 0.01, 0.0, 0.01, 0.45, 0.11, 0.13, 0.13], "other_optical_frequencies_cm-1": [35, 40, 43, 54, 67, 92, 105, 175, 195, 219, 228, 246, 253, 274, 312], "highest_polar_longitudinal_frequency_cm-1": 310}, "ground_state": {"method": "r²SCAN+rVV10", "program": "dft", "energy_above_hull_meV_per_atom": 0, "magnetic_order": "none"}, "notes_on_the_results": {"notes": ["The least direct gap is only 1.16 eV in r²SCAN+rVV10, whose gaps are usually too narrow, so the electronic permittivity and the figures that grow with it may be too large. In our tests r²SCAN's ε∞ was 7% above measurement in GaAs, but 29% in Cu₂O, whose band edge has d states.", "Of the 0.97 that the ions add to the mean permittivity, 0.45 comes from the vibration at 247 cm⁻¹ (kinetic energy 43% Se, 38% Pd and 19% Ge), 0.13 from that at 296 cm⁻¹ (60% Ge and 39% Se) and 0.13 from that at 302 cm⁻¹ (61% Ge and 38% Se). The polar vibrations' mean frequency, weighted by what each adds and taken over inverse squares, is 205 cm⁻¹. That leaves out those under 99 cm⁻¹, which together add only 0.02.", "The lowest optical vibration's kinetic energy is 71% Se, 18% Ge and 12% Pd, and the highest one's 62% Ge and 38% Se.", "The structure's symmetry forbids piezoelectricity.", "The remaining notes are on the crystal's structure and ground state.", "The crystal's relaxation moved far from the starting structure.", "At its size, the gap in r²SCAN+rVV10 is typically 20 to 40% too narrow, by our tests, and can be under half the real one."]}, "run_times": {"this_property": ["r²SCAN+rVV10 finite-difference Γ-point phonons with their ground state (10 atoms, 120 k-points): 1.9 min on 16 vCPUs (AMD EPYC).", "r²SCAN DFPT permittivity and Born charges with their ground state (10 atoms, 120 k-points, further k-points of its own for the field's response): 43 s on 16 vCPUs (AMD EPYC).", "Together these used 41 vCPU-minutes."]}}